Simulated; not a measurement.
{"formula": "LaPtCuIn2", "space_group": "P4/nmm", "property": "optical response and colour of a metal", "method": {"name": "r²SCAN", "program": "dft", "known_error": "In our tests on 21 metals, its reflectance near 633 nm missed the measured one by 4 percentage points in the median, but by 19 to 28 in copper, TiN and AuAl₂, and in an earlier test by 38 in VN."}, "notes": ["The spectrum is that of independent particles, without local fields or spin–orbit coupling. The free electrons' damping isn't calculated, but taken as 0.1 eV. The transitions between bands are smeared by 0.1 eV, and their lifetimes, which would smooth peaks and dips, are left out.", "A reflectance is a flat surface's at normal incidence, and the colour is that of its mirror reflection in daylight. They and ε are means over polarisations. The film is free-standing and has that mean ε, and the sunlight is AM1.5G. The sphere is far smaller than the wavelength, and a value for a range is a mean over photon energy. The dip is the lowest clear local minimum from 390 to 750 nm, and its place is only rough.", "r²SCAN puts the filled d bands of Cu too high, so any transitions from them begin too low, in a true metal by some tenths of an eV. r²SCAN misplaces the f levels of La, so the transitions from or to them are unreliable.", "The lowest plasmon is taken as the first energy at which ε₁ rises through zero with an ε₂ under 2, or under 5 if that zero is sharp. The strongest peak of energy loss can lie far higher. Over 8 eV ε₁ often grazes zero, so the plasmon can be many eV wide, and another zero could have counted. Its energy hasn't been tested against measurement."], "structure": {"origin_choice": 2, "cell": {"a": 4.524, "c": 10.874}, "sites": [["La", "2c", 0.25, 0.25, 0.2455], ["Pt", "2c", 0.25, 0.25, 0.6411], ["Cu", "2a", 0.75, 0.25, 0], ["In", "2b", 0.75, 0.25, 0.5], ["In", "2c", 0.25, 0.25, 0.8844]], "relaxed_in": "r²SCAN", "starting_structure": "a calculated one from the Open Quantum Materials Database"}, "values": {"unscreened_plasma_energy_of_free_electrons_eV": 4.65, "least_unscreened_plasma_energy_over_polarisations_eV": 3.44, "polarisation_of_plasmon_and_onset": "across c", "lowest_plasmon_eV": 11.86, "interband_onset_eV": null, "reflectance_percent": {"450 nm": 37, "550 nm": 57, "633 nm": 58, "650 nm": 59}, "permittivity_at_633_nm": {"ε1": -6.0, "ε2": 14}, "dip_in_reflectance": {"wavelength_nm": 440, "reflectance_percent": 36}, "interband_ε2": {"0.5 eV": 74, "0.75 eV": 41, "1 eV": 28, "1.25 eV": 22, "1.5 eV": 18, "2 eV": 13, "3 eV": 9.6, "5 eV": 7.6}, "plasmonic_quality_−ε1/ε2_at_633_nm": 0.43, "colour_CIELAB": {"L*": 79, "a*": -4, "b*": 17, "C*": 18}, "sunlight_absorbed_by_an_opaque_piece_percent": 38, "daylight_through_a_10_nm_film_percent": 36, "width_of_hyperbolic_range_eV": 0.0, "absorption_of_a_small_sphere_in_water_um2_per_um3": {"400 to 700 nm": 25, "700 to 1350 nm": 5.9}, "mean_interband_ε2_from_800_to_2500_nm": 33}, "ground_state": {"method": "r²SCAN", "program": "dft", "energy_above_hull_meV_per_atom": 73, "magnetic_order": "none"}, "notes_on_the_results": {"notes": ["The free electrons' plasma energy is 4.65 eV (5.1 across c and 3.4 along c). The plasmon is given for light polarised across c, where the crystal conducts best. That polarisation's ε₁ first rises through zero at 2.79 eV, but with an ε₂ of 7.4 that is too damped to count as a plasmon. The lowest zero that is sharp, or has little loss, is the plasmon at 11.86 eV.", "Up to 8 eV, the mean ε₂ of the transitions between bands has a local peak of 10 at 4.0 eV. For light polarised across c, the ε₂ of the transitions between bands is already over 1 at 0.3 eV, the lowest energy that is looked at, so no onset is given. A clear window, in which it stays under 1 just above the plasmon, is looked for only where the plasmon lies under 5 eV.", "At 633 nm, depending on the polarisation, it reflects 59% across c and 55% along c, a contrast of 4 points.", "Between 0.5 and 5 eV, a small sphere of it in water absorbs with its most prominent peak at 2.64 eV, where its cross-section for each volume is 36 μm² per μm³ and ε is −0.91 + 6.9i for the polarisation that absorbs most. By 5 eV that cross-section has risen further, to 70. The sphere's plasmon needs ε₁ near −3.5 and a small ε₂.", "From 3.24 eV to 3.66 eV, ε₁ is negative for one polarisation and positive for another, and that is the widest of several such stretches. But to count as hyperbolic it has to be larger in size than ε₂ in both, and no such range is 0.05 eV wide. Within that stretch it comes nearest at 3.48 eV, where ε is 1.4 + 8.4i across c and −0.56 + 9.8i along c."]}, "run_times": {"this_property": ["r²SCAN single point with independent-particle optics (10 atoms, 256 k-points, 128-point k-mesh for the optics, 175 bands, k·p interpolation between the k-points): 3.3 min on 4 vCPUs (Intel Xeon)."]}}